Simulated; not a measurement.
{"material": "amorphous Si₉₅Ti₅ oxide", "nominal_atomic_percent": {"O": 66.67, "Si": 31.67, "Ti": 1.67}, "how_its_cells_were_made": "The learned potential PET-MAD-S 1.6 cooled 6 melts of about 99 atoms (starting temperature 4300 to 4500 K) at 95 to 99 K/ps, with its pressure corrected to DFT's, to 45% of their starting temperature, and then to 300 K in a few ps. VASP, in r²SCAN+rVV10 without spin, then relaxed each glass's atoms and volume at 0 K. Springs kept the hot anions from pairing. So fast a quench leaves more disorder than a real glass has, and the composition may really crystallise or unmix.", "cell": "Number 2 of 6. One cell's values scatter about the glass's.", "atoms_in_the_cell": {"O": 66, "Si": 32, "Ti": 1}, "structure": {"method": "A learned potential's quench, last relaxed in r²SCAN+rVV10 by our DFT code.", "cubic_cell_side_angstrom": 11.353, "positions_angstrom": {"O": [[2.85, 9.46, 6.26], [7.2, 10.17, 0.84], [1.64, 2.0, 0.56], [0.11, 2.2, 5.89], [1.34, 6.04, 3.42], [2.08, 5.43, 8.46], [9.7, 1.49, 3.91], [11.1, 4.49, 7.11], [6.06, 0.57, 6.12], [11.22, 10.87, 4.36], [1.9, 3.03, 7.64], [3.66, 5.12, 3.57], [10.41, 2.29, 11.23], [9.18, 4.06, 4.53], [4.33, 10.9, 4.34], [5.51, 0.87, 2.45], [10.18, 6.54, 3.7], [7.25, 2.41, 3.75], [2.74, 7.78, 8.09], [8.35, 6.17, 1.61], [5.89, 3.7, 10.47], [5.76, 5.99, 2.27], [1.76, 4.33, 5.35], [9.53, 6.21, 8.58], [8.49, 3.79, 0.73], [8.26, 2.08, 6.12], [7.63, 6.17, 4.14], [10.05, 8.26, 10.89], [4.95, 7.91, 6.51], [2.57, 10.68, 8.77], [2.92, 0.25, 2.22], [10.64, 4.75, 2.02], [0.2, 7.11, 1.35], [5.72, 8.38, 8.96], [9.45, 6.22, 6.06], [0.94, 11.12, 6.87], [7.22, 9.29, 6.91], [8.28, 1.23, 1.03], [7.1, 6.73, 7.5], [6.96, 8.22, 2.54], [4.7, 2.11, 4.62], [9.53, 10.72, 6.51], [7.37, 6.69, 10.1], [5.68, 8.09, 0.22], [0.3, 7.05, 7.48], [3.97, 4.8, 0.79], [8.05, 2.28, 9.99], [9.51, 10.76, 11.05], [5.31, 3.45, 2.43], [7.65, 4.48, 8.65], [8.99, 9.43, 8.81], [0.13, 9.93, 9.47], [9.32, 10.66, 2.4], [6.32, 2.41, 8.03], [0.77, 1.11, 9.62], [2.8, 6.81, 5.52], [4.81, 6.09, 10.04], [3.51, 3.73, 9.73], [3.46, 0.62, 6.58], [0.93, 7.1, 10.1], [7.73, 0.27, 8.05], [10.13, 5.68, 11.06], [0.24, 0.52, 2.04], [0.91, 3.7, 10.02], [4.83, 9.75, 2.0], [1.74, 10.8, 0.02]], "Si": [[1.66, 0.52, 1.25], [4.54, 4.59, 10.63], [9.38, 5.08, 1.01], [2.41, 5.57, 4.52], [11.31, 6.12, 2.63], [0.57, 2.29, 10.72], [8.62, 2.53, 4.58], [3.33, 7.94, 6.57], [2.49, 10.78, 7.13], [8.82, 2.37, 0.04], [10.01, 9.61, 10.04], [4.6, 0.7, 5.45], [9.11, 5.7, 4.59], [6.25, 8.11, 7.44], [7.1, 1.38, 7.06], [5.87, 7.32, 10.19], [8.39, 10.23, 7.54], [6.92, 3.22, 9.31], [0.88, 3.5, 6.45], [1.34, 10.95, 9.8], [4.37, 11.1, 2.73], [10.44, 0.22, 3.13], [8.56, 10.99, 1.0], [2.11, 3.93, 8.96], [7.18, 6.63, 2.65], [7.93, 6.05, 8.71], [11.04, 7.02, 11.15], [10.46, 5.96, 7.28], [5.71, 2.22, 3.33], [6.17, 9.06, 1.41], [4.61, 4.87, 2.29], [1.48, 6.9, 8.58]], "Ti": [[10.95, 0.38, 5.92]]}}, "density": {"method": "The volume that VASP's r²SCAN+rVV10 gave after the learned potential's quench.", "known_error": "It was 4% from the measured density (root mean square) in 45 oxide glasses and dense films.", "g_per_cm3": 2.27}, "thermal_conductivity": {"method": "Calculated by the harmonic theory of Allen and Feldman, in r²SCAN+rVV10 without spin, by our plane-wave PAW DFT code. That relaxed the cell's atoms again at its volume, to 0.003 eV/Å, and found its force constants by perturbation theory, at 500 eV and Γ. They were interpolated to 4×4×4 wavevectors, with the long-ranged forces of the Born charges. A mode's diffusivity sums its couplings to the others by the heat flux, and we gave that sum's delta function a Gaussian's standard deviation of 1.5 meV, which is four spacings of the lower half of the modes. The modes have Bose–Einstein statistics, and the structure is frozen at every temperature. Anharmonicity, the long free paths of sound waves, any electrons' heat and a film's interfaces are left out.", "known_error": "It usually reads low, and it failed its check on films. For about 55 bulk oxide glasses at room temperature, it gave a median 0.8 of the measured value, and 0.65 to 1.1 for eight in ten. About a quarter of those were measured as diffusivities, which we multiplied by our own heat capacities. For 19 oxide and nitride films the median was 0.8 too, but that range was 0.5 to 1.6, and it predicted the changes between one laboratory's films no better than assuming none. In–Zn and In–Ga–Zn oxides read 0.45 to 0.75, and no oxide of Hf or Zr could be checked. Other temperatures are nearly unchecked, and the cold values can be much lower still, as Si₃N₄'s was at 100 K.", "at_300_k_w_per_m_k": 1.03, "along_x_y_and_z_at_300_k_w_per_m_k": [1.06, 0.953, 1.07], "by_temperature_w_per_m_k": {"100 K": 0.523, "150 K": 0.725, "200 K": 0.861, "250 K": 0.957, "300 K": 1.03, "400 K": 1.13, "500 K": 1.19, "600 K": 1.23}}, "dielectric_response": {"method": "Perturbation theory in r²SCAN+rVV10 by our DFT code, on a shifted 2×2×2 mesh, with the ions' part from the harmonic modes at Γ. One soft mode can dominate that part in a cell.", "known_error": "These weren't themselves checked against measurements. In 356 oxide cells both constants were a median 2% above those of a method in VASP, whose static constant erred by about 25% against measured oxides. That one was 1.6 to 1.8 times too high for five of nine films with much La or Zr, and only 0.4 to 0.6 of the four highest measured constants, those of Nb₂O₅, SrTa₂O₆, LaLuO₃ and a bismuth borate.", "electronic_dielectric_constant": 2.21, "static_dielectric_constant": 4.06, "mean_born_charges_e": {"O": -1.64, "Si": 3.26, "Ti": 3.77}}, "run_times": ["r²SCAN+rVV10 relaxation, perturbation theory with a field and Allen–Feldman sums in our DFT code (99 atoms): 437 s on 16 vCPUs (AMD EPYC)."]}